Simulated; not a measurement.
{"formula": "Sr2GeN2", "space_group": "Cmce", "property": "band gap", "method": {"name": "HSE06, without phonons or spin–orbit coupling", "program": "dft", "known_error": "In our tests HSE06 closed several narrow gaps, of up to 0.3 eV, and an optical one of 0.75 eV. A zero can also be false where the real crystal has a lower symmetry."}, "notes": ["The calculation keeps the crystal's symmetry, so it could miss a gap that needs orbitals or charges to order, or atoms to pair.", "The remaining notes are on the crystal's structure and ground state.", "A real form can lie above another if it is made at high pressure or temperature. DFT can also misrank two forms, as r²SCAN puts rutile above anatase, and hcp Co above bcc."], "caution": "The crystal's structure or ground state is in some doubt; see the notes after the results.", "values": {"band_gap_eV": 0.0}, "structure": {"cell": {"a": 5.425, "b": 11.365, "c": 12.2}, "sites": [["Sr", "8f", 0, 0.0481, 0.1422], ["Sr", "8f", 0, 0.144, 0.5588], ["Ge", "8f", 0, 0.2398, 0.3203], ["N", "8f", 0, 0.0794, 0.3586], ["N", "8f", 0, 0.1604, 0.9401]], "relaxed_in": "r²SCAN", "starting_structure": "a calculated one from the Materials Project"}, "ground_state": {"method": "r²SCAN", "program": "dft", "energy_above_hull_meV_per_atom": 7, "band_gap_eV": 0.0, "magnetic_order": "none"}, "notes_on_the_results": {"notes": ["The bands touch, cross or nearly do, so any gap is under 0.05 eV.", "The band edges aren't followed once the gap has closed, so how far the bands overlap or have crossed is unknown.", "The remaining notes are on the crystal's structure and ground state.", "The crystal lies 7 meV per atom above another structure of this formula, a measured one (COD 1005028) in space group P4_2/mbc.", "The ground state's bands, in r²SCAN, touch or overlap only slightly, and that functional can close a real gap."]}, "run_times": {"this_property": ["HSE06 single point with band energies, 2 runs (20 atoms, 75 k-points): 2.6 min (bands at 10 k-points) and 4.0 min (bands at 9 k-points) on 32 vCPUs (AMD EPYC)."]}}